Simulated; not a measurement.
{"stack_from_the_bottom_up": "Rh(111) | about 12 N atoms per nm² | Rh(111)", "subject": "The electrical resistance and the adhesion of a join that holds foreign atoms, such as an etch, a precursor or the air leaves, as at the floor of a via in a chip's wiring.", "series": ["Conductors on both sides of about 12 N atoms per nm² (what changes is the conductor)", "N between two crystals of Rh(111) (what changes is its amount)", "About 12 foreign atoms per nm² between two crystals of Rh(111) (what changes is their element)"], "method": {"structure": "Plane-wave PAW r²SCAN in our DFT code, at 0 K, with a smooth cutoff centred on 510 eV and no spin–orbit coupling. The slab has 97 atoms and 56 Å², with vacuum beyond it and a dipole correction. Its crystals share one plane lattice, at which each bulk was relaxed along the normal. Each lead's outer planes keep that bulk's spacing, and the upper ones move as one block. The rest was relaxed with 16 k-points in the plane and 0.2 eV of Gaussian smearing, without spin.", "search": "The learned potentials PET-MAD-XS and PET-MAD proposed forms, in 765 relaxations and short anneals. Those varied each crystal's translation and twin, the foreign atoms' places, and the number of each lead's atoms at its face (by whole formula units), which come from or go to its bulk. 4 of 4 independent searches ended within 0.01 J/m² of PET-MAD's lowest. r²SCAN relaxed 13 forms, and the lowest that kept both leads' crystals whole is given, whose start PET-MAD had put 0.01 J/m² over its own. The faces, their orientation and the repeat were chosen, and the foreign atoms were kept at the join and from forming a gas's molecules, so their loss wasn't tried.", "resistance": "Landauer transmission at zero bias between two semi-infinite perfect crystals, from plane-wave PAW DFT in our DFT code, in r²SCAN, PBEsol and LAK (the meta-GGA of Lebeda, Aschebrock and Kümmel), all on one structure. The junction's potential comes from a slab of 187 atoms, with about 15 Å or more of each crystal, k-points that span 38 Å or more, a Gaussian smearing of 0.1 eV and no search for lower electronic states. Each crystal's potential comes from a bulk run of its own. The plane waves fade out smoothly around 510 eV in r²SCAN, 480 eV in PBEsol and 570 eV in LAK. The conductance per area, G, is averaged over the electrons' energies at 300 K, with the atoms at rest, and is summed over 100 inequivalent k-points in r²SCAN, on a fixed mesh of 14×14. With G₁ and G₂ the perfect crystals' ballistic conductances, the specific resistance is 1/G − (1/G₁ + 1/G₂)/2, a formula that takes the arriving electrons' directions to be randomised. 1 fΩ m² is 10⁻¹⁵ Ω m².", "adhesion": "The work of separation is the least that was found for a cut at the join, with the foreign atoms free to take any place on either face, so a fast crack may need more. The leads' atoms only relax after each such move, though that can rebuild a face. None comes from or goes to the bulk on parting, so the faces keep any vacancies of the join. The potentials relaxed 873 partings, and r²SCAN their best 4. Those came from two independent searches, whose works differed by 0.03 J/m² (1.3%). They tried other places for the foreign atoms only in cuts that ran among them or within about a plane of the nearest, though then from any depth, and only relaxed the other cuts. Each half keeps the stack's plane lattice, and was shaken and relaxed by r²SCAN, with no other search for reconstructions. The energies are single points with 28 k-points and 0.15 eV of smearing, extrapolated to none, each with a search for lower electronic states, which tries other magnetic orders in r²SCAN only. PBEsol and RPBE use r²SCAN's structures, scaled evenly to their own mean volume of the two leads."}, "checks_and_errors": {"resistance": "This method missed its lab check. On sharp joins of 27 pairs of elemental metals, the main method differed from the resistances measured in cold, mostly sputtered multilayers by a factor of 1.8 on average, with 16 too high, and several off by over threefold. A magnet counted by a quarter of the sum of its two spins' resistances. Without the 4 pairs that mix most in those samples the mean factor was 1.6. Where two pairs' measurements differ by over 75%, it ordered them rightly 83% of the time. Through a layer of h-BN it was many orders of magnitude under the one measurement, whose transferred sheet may not have been in clean contact. We found no usable measurement for a conducting liner, a residue or a compound's join. As a second code, SIESTA with TBtrans repeated 88 of our smaller junctions in PBEsol, on the same structures and by the same formula. Of those, 53 had a liner or residue, and 81 were drawn at random. It gave no result on 2 more. It hadn't finished 2 more. Our DFT code's whole resistance differed from SIESTA's by a median 1.9%, and by at most 17%.", "adhesion": "Works of adhesion missed our lab check, on 12 similar pairs, nearly all with Cu. Clean cells at 0 K differed from the measurements, most of which were made hot, by 99% of their size on average (10 too high).", "our_tests_of_these_stacks": "In 12 stacks, longer leads with refined k-points moved the resistance by under 4%, but by 9% through graphene. In eight, denser k-points moved the work by under 1%. The structure is far less sure. Nearly tied forms have differed twofold in resistance. In ten such joins a repeat of 1.6 to 2 times the area, with nearly the same amount, changed the resistance by a median 11% and by up to 33%. It changed the work by a median 11% and by up to 43%, except that the weakest join's doubled. Those changes include any misses of the searches. In 12 drawn at random, a search of twice the effort from another seed ended over 0.01 J/m² lower twice and higher twice, by up to 0.09 J/m² (about 4% of a typical work). ", "limits": "A join with foreign atoms is in the lowest form that was found with the conductors' faces free to rearrange, and not as a process would leave it. Leads of one conductor are aligned or twinned, so their clean join has no ordinary grain boundary and little or no resistance, whereas two conductors' has its own. The repeat is too small for wide islands. Semilocal functionals can make an oxide or a halide conduct too well."}, "layers_in_r²SCAN": {"lower Rh": {"crystal": "fcc", "surface_cells": 9, "principal_strains_in_the_plane_percent": [0.0, 0.0], "strain_along_the_normal_percent": 0.0}, "N": {"atoms": {"N": 7}, "atoms_per_nm2": 12.4, "range_of_their_heights_A": 0.74}, "upper Rh": {"crystal": "fcc", "surface_cells": 9, "principal_strains_in_the_plane_percent": [0.0, 0.0], "strain_along_the_normal_percent": 0.0, "least_angle_between_its_closest_rows_and_those_of_the_crystal_below_deg": 0, "orientation": "the lower lead's, turned by 180° about the normal"}, "the_conductor's_atoms_at_the_join_beyond_two_perfect_faces": 0}, "resistance": {"by_method": {"r²SCAN": {"specific_resistance_fOhm_m2": 0.827, "conductance_per_fOhm_m2": 0.7766, "perfect_crystal's_ballistic_conductance_per_fOhm_m2": 2.17, "percent_of_channels_reflected": 64.3, "change_in_the_resistance_on_every_other_k_point_percent": -0.2}, "PBEsol": {"specific_resistance_fOhm_m2": 0.784, "conductance_per_fOhm_m2": 0.8031, "perfect_crystal's_ballistic_conductance_per_fOhm_m2": 2.17, "percent_of_channels_reflected": 62.9, "change_in_the_resistance_on_every_other_k_point_percent": 0.3}, "LAK": {"specific_resistance_fOhm_m2": 0.876, "conductance_per_fOhm_m2": 0.7536, "perfect_crystal's_ballistic_conductance_per_fOhm_m2": 2.22, "percent_of_channels_reflected": 66.0, "change_in_the_resistance_on_every_other_k_point_percent": -0.8}}, "range_across_methods_as_percent_of_their_mean": 11.1, "what_it_adds_to_a_via_of_10_by_10_nm_in_r²SCAN_ohm": 8.27}, "adhesion": {"the weakest cut": {"work_of_separation_J_m2": {"r²SCAN": 1.98, "PBEsol": 2.06, "RPBE": 0.98}, "N_atoms_on_each_half": {"lower": 4, "upper": 3}, "outer_layers_of_each_relaxed_half_ending_at_its_face": {"lower": "9 Rh / 9 Rh / 4 N", "upper": "9 Rh / 9 Rh / 3 N"}, "work_functions_of_the_parted_faces_in_r²SCAN_eV": {"lower half": 5.93, "upper half": 5.74}}}, "other_low_forms": [{"upper_lead's_orientation": "turned by 180° about the normal from the given form's", "r²SCAN_energy_over_the_given_form_J_m2": 0.028, "r²SCAN_specific_resistance_fOhm_m2": 0.786}, {"r²SCAN_energy_over_the_given_form_J_m2": 0.07, "r²SCAN_specific_resistance_fOhm_m2": 1.01}], "with_copper_for_comparison": {"Cu(111) | about 12 N atoms per nm² | Cu(111)": {"specific_resistance_fOhm_m2": {"r²SCAN": 3.41, "PBEsol": 3.18, "LAK": 3.6}, "work_of_separation_J_m2": {"r²SCAN": 1.8, "PBEsol": 1.77, "RPBE": 1.11}, "notes": ["On parting, 14 Cu of the leads moved by over 1 Å (up to 3.0), and the work includes whatever that rebuilding gains."]}}, "bonds_and_charges_in_r²SCAN": {"N": {"its_atoms": {"N": {"atoms": 7, "mean_bader_charge_e": -0.81, "mean_hirshfeld_moment_muB": 0.01}}, "their_neighbours": {"N-N": {"shortest_A": 2.81}, "N-Rh": {"shortest_A": 1.91, "within_2.56_A": {"for_each_atom": 4.3, "mean_A": 1.99}}}, "the_leads'_atoms_that_it_touches_beyond_that_range": {"Rh": {"atoms": 18, "mean_bader_charge_e": 0.33, "mean_hirshfeld_moment_muB": -0.02}}}, "the leads' deeper relaxed planes": {"lower Rh": {"Rh": {"atoms": 18, "mean_bader_charge_e": -0.01, "mean_hirshfeld_moment_muB": -0.08}}, "upper Rh": {"Rh": {"atoms": 18, "mean_bader_charge_e": -0.01, "mean_hirshfeld_moment_muB": -0.1}}}, "net_bader_charge_e_per_nm2": {"N": -10.0}}, "notes": ["From the bottom up, the repeat's layers of atoms around the N are 9 Rh / 9 Rh / 7 N (over 0.7 Å) / 9 Rh / 9 Rh, with 2.3, 1.5, 1.5 and 2.3 Å between their mean heights. One plane there is crossed by no bond of under 3.09 Å between the leads' atoms.", "r²SCAN found moments of up to 0.4 μB in the stack, 0.4 μB in the lower half and 0.4 μB in the upper half, counting the slab's far faces. The other methods' single points lost them, so those moments may be an artefact of r²SCAN."], "structure": {"about": "The relaxed slab. Its first 18 atoms and its next 18 are perfect crystal, which the lower and the upper lead continue.", "cell_A": [[8.0626, 0.0, 0.0], [-4.0313, 6.9825, 0.0], [0.0, 0.0, 34.0]], "atoms_A": [["Rh", 2.688, 3.103, 8.694], ["Rh", 1.344, 5.431, 8.694], ["Rh", 4.031, 0.776, 8.694], ["Rh", 5.375, 3.103, 8.694], ["Rh", 4.031, 5.431, 8.694], ["Rh", 6.719, 0.776, 8.694], ["Rh", 0.0, 3.103, 8.694], ["Rh", -1.344, 5.431, 8.694], ["Rh", 1.344, 0.776, 8.694], ["Rh", 1.344, 3.879, 6.5], ["Rh", 0.0, 6.207, 6.5], ["Rh", 2.688, 1.552, 6.5], ["Rh", 4.031, 3.879, 6.5], ["Rh", 2.688, 6.207, 6.5], ["Rh", 5.375, 1.552, 6.5], ["Rh", -1.344, 3.879, 6.5], ["Rh", -2.688, 6.207, 6.5], ["Rh", 0.0, 1.552, 6.5], ["Rh", 4.031, 2.328, 25.034], ["Rh", 5.375, 0.001, 25.034], ["Rh", 2.688, 4.656, 25.034], ["Rh", 1.344, 2.328, 25.034], ["Rh", 2.688, 0.001, 25.034], ["Rh", 0.0, 4.656, 25.034], ["Rh", -1.344, 2.328, 25.034], ["Rh", 0.0, 0.001, 25.034], ["Rh", -2.687, 4.656, 25.034], ["Rh", 2.688, 3.104, 27.228], ["Rh", 4.031, 0.777, 27.228], ["Rh", 1.344, 5.432, 27.228], ["Rh", 0.0, 3.104, 27.228], ["Rh", 1.344, 0.777, 27.228], ["Rh", -1.344, 5.432, 27.228], ["Rh", 5.375, 3.104, 27.228], ["Rh", 6.719, 0.777, 27.228], ["Rh", 4.031, 5.432, 27.228], ["Rh", 6.719, 0.719, 15.299], ["Rh", 5.361, 3.096, 15.356], ["Rh", 3.981, 5.461, 15.297], ["Rh", 1.372, 0.792, 15.33], ["Rh", 0.014, 3.096, 15.356], ["Rh", -1.344, 5.446, 15.356], ["Rh", 4.003, 0.792, 15.33], ["Rh", 2.688, 3.071, 15.329], ["Rh", 1.395, 5.461, 15.297], ["Rh", 5.374, 1.547, 13.064], ["Rh", 4.025, 3.882, 13.066], ["Rh", 2.688, 6.207, 13.006], ["Rh", 0.001, 1.547, 13.064], ["Rh", -1.344, 3.88, 13.019], ["Rh", -2.692, 6.21, 13.066], ["Rh", 2.688, 1.553, 13.075], ["Rh", 1.35, 3.882, 13.066], ["Rh", 0.005, 6.21, 13.066], ["Rh", 4.034, 2.33, 10.875], ["Rh", 2.688, 4.655, 10.838], ["Rh", 5.375, 0.0, 10.838], ["Rh", -1.344, 2.323, 10.872], ["Rh", -2.69, 4.657, 10.874], ["Rh", 0.0, 0.0, 10.838], ["Rh", 1.341, 2.33, 10.875], ["Rh", 0.003, 4.657, 10.873], ["Rh", 2.688, -0.003, 10.875], ["Rh", 3.987, 6.957, 18.429], ["Rh", -2.663, 4.642, 18.407], ["Rh", -1.344, 2.356, 18.407], ["Rh", 1.388, 6.957, 18.429], ["Rh", 2.688, 4.705, 18.429], ["Rh", 4.052, 2.34, 18.397], ["Rh", -1.344, 6.96, 18.395], ["Rh", -0.025, 4.642, 18.407], ["Rh", 1.324, 2.34, 18.396], ["Rh", 6.719, 0.789, 20.682], ["Rh", 4.042, 5.426, 20.683], ["Rh", 5.371, 3.1, 20.653], ["Rh", 4.037, 0.773, 20.686], ["Rh", 1.333, 5.426, 20.683], ["Rh", 2.688, 3.11, 20.687], ["Rh", 1.339, 0.773, 20.686], ["Rh", -1.344, 5.439, 20.654], ["Rh", 0.005, 3.1, 20.653], ["Rh", 5.375, 1.552, 22.865], ["Rh", 2.688, 6.207, 22.866], ["Rh", 4.031, 3.879, 22.866], ["Rh", 2.688, 1.552, 22.885], ["Rh", 0.0, 6.207, 22.866], ["Rh", 1.344, 3.879, 22.866], ["Rh", 0.0, 1.552, 22.865], ["Rh", -2.687, 6.207, 22.866], ["Rh", -1.344, 3.88, 22.866], ["N", 6.719, 2.252, 16.499], ["N", 2.688, 3.173, 17.237], ["N", 1.283, 0.742, 17.238], ["N", 5.308, 4.695, 16.499], ["N", 0.067, 4.695, 16.499], ["N", 4.092, 0.742, 17.238], ["N", 2.688, 6.205, 16.888]]}, "run_times": ["r²SCAN relaxation of a bulk crystal, in our DFT code (1 atoms): 6 s on 8 vCPUs (AMD EPYC).", "r²SCAN relaxation of the bulk crystals on their common plane lattice, in our DFT code (1 atoms): 12 s on 16 vCPUs (AMD EPYC).", "search for the stack's forms with the learned potentials PET-MAD-XS and PET-MAD, 4 runs (97 atoms): 674 to 1,116 s each on 16 vCPUs (AMD EPYC).", "r²SCAN relaxation of the stack, in our DFT code, 13 runs (96 to 97 atoms): 264 to 632 s each on 16 vCPUs (AMD EPYC).", "r²SCAN single point of a strained bulk crystal, in our DFT code (1 atoms): 16 s on 16 vCPUs (AMD EPYC).", "r²SCAN single point, in our DFT code, 5 runs (48 to 97 atoms): 38 to 182 s each on one H200.", "search for the weakest cut with the learned potentials PET-MAD-XS and PET-MAD, 2 runs (97 atoms): 158 to 183 s each on 16 vCPUs (AMD EPYC, Intel Xeon).", "r²SCAN relaxation of one of the parted halves, in our DFT code, 8 runs (48 to 49 atoms): 8 to 9 s each on one H200.", "PBEsol relaxation of a bulk crystal, in our DFT code (1 atoms): 5 s on 8 vCPUs (AMD EPYC).", "PBEsol single point, in our DFT code, 3 runs (48 to 97 atoms): 11 to 19 s each on one H200.", "RPBE relaxation of a bulk crystal, in our DFT code (1 atoms): 5 s on 8 vCPUs (AMD EPYC).", "RPBE single point, in our DFT code, 3 runs (48 to 97 atoms): 17 to 37 s each on one H200.", "r²SCAN transmission in our DFT code, 3 runs (187 atoms): 63 to 91 s each on one H200.", "PBEsol transmission in our DFT code (187 atoms): 76 s on one H200.", "LAK transmission in our DFT code (187 atoms): 97 s on one H200."]}